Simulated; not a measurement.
{"material": "amorphous SiO₂/largely crystalline HfO₂ with an oxide layer of Zr", "family": "dipole layers between amorphous silica and largely crystalline hafnia", "design": {"dopant": "Zr", "codopant": null, "share": 50}, "added_cations_1e14_per_cm2": {"Zr": 7.26}, "method": "Learned potentials made this structure. NEP89 quenched the two films, and PET-MAD relaxed them, and then, with every mass set to 25 u, melted the middle of the stack at 5000 K, held it at 3200 K for 4.5 ps, cooled it to 1400 K in 9 ps and then to 100 K, and relaxed it. r²SCAN at 500 eV (PAW, Γ point, dipole correction) then relaxed it for up to 12 steps, towards 0.12 eV/Å. Atoms tagged 0 stayed where the potentials put them, and those tagged 2 moved as one body. The undoped stacks' and crystalline oxides' values were calculated beforehand in the DFT code, with the same PAW files. A threshold shift is the vacuum step of a blank, which is the same stack with a layer of HfO₂, less this stack's.", "check_against_measurements": "This method missed its check: for six elements, differences between mean shifts were 0.32 V off, where 0.25 was allowed and predicting no change gives 0.44. That supports a large change's direction, and not its size. The other quantities are unchecked. No measured shift was compared for Zr.", "limits": "There is no silicon channel, gate metal or fixed charge, and the layer was put at the interface by hand. The potentials have no explicit long-range electrostatics. PET-MAD's energies favour large dipoles more than r²SCAN's do, so it probably exaggerates differences between layers. The slab's free faces can set its gap. The melt's height is fixed by an assumed volume for each oxide, which the added thickness mostly repeats.", "note": "This is one small glass. Its step scatters from glass to glass by 0.6 to 1.2 V, depending on the layer, so only the mean of many is a prediction. A state's shares are as the DFT code divides it among the atoms, and another division would give other shares.", "zero_of_the_shifts": "The blank only adds HfO₂ to HfO₂, which should shift nothing, yet its vacuum step lies 0.26 ± 0.05 V from that of the stack with no layer, for an unknown cause. So the zero of these shifts is unsure by about that much, and those from the blank were mostly more negative than the measured ones. This layer's mean shift is negative from the blank and positive from the stack with no layer, so the calculation doesn't show which way it moves a threshold.", "threshold_shift_of_all_cells_V": {"mean": -0.075, "standard_error": 0.065, "cells": 125, "mean_from_the_stack_with_no_layer": 0.199}, "r2SCAN": {"vacuum_step_hafnia_less_silica_eV": -1.196, "slab_gap_eV": 3.966, "highest_filled_state_shares": {"O": 0.96, "Si": 0.0, "Hf": 0.04, "Zr": 0.0}, "lowest_empty_state_shares": {"O": 0.37, "Si": 0.01, "Hf": 0.12, "Zr": 0.5}, "threshold_shift_V": -0.626, "largest_force_left_eV_per_angstrom": 0.107, "dopants": {"Zr": {"effective_coordination_number": 5.22, "oxygen_bond_angstrom": 2.073, "share_of_its_oxygens_on_Si": 0.45, "share_of_its_oxygens_on_Hf": 0.58}}, "Si_O_Si_bridges": 41, "oxygens_on_one_Si": 14, "O_O_bonds": 0}, "structure_from_the_learned_potentials": {"cell_angstrom": [10.5, 10.5, 29.0], "elements": "O O Si O O O O O O Si Si Si Si O O Si O Si O O O Si Si O O Si O O Si O O O O Si O Si Si O O Si O O O O O O O O Si O O O Si O O O O Si Si Si Si O Si Si O O O O O Si O O Hf O O Hf O Hf Hf O O O Hf Hf O O Hf O Hf O Hf O O O Hf O Hf O O O O O Hf O O O O O O O O O O O O O O O O Hf O O Hf Hf O O O Hf O O Hf Hf O O O Hf O O Hf Hf O Hf Hf Hf O Zr O O O O O O O Zr O O O O Zr Zr O O O Zr Zr O Zr Zr", "tags": "110010010100100011101110111010101001111001101001011001010110000100111010212121212121211122222212111112212222111211112111111211222211222212212122111111111111111111111111", "positions_angstrom": [[0.563, 9.738, 11.97], [4.363, 8.708, 9.849], [0.344, 5.976, 6.208], [9.718, 9.804, 5.396], [2.849, 0.494, 11.552], [4.152, 6.838, 7.895], [7.251, 0.693, 5.281], [2.02, 2.424, 10.074], [0.529, 8.757, 7.515], [6.933, 10.2, 11.428], [0.458, 9.596, 8.887], [3.5, 6.407, 6.468], [3.788, 5.447, 11.554], [6.832, 5.11, 6.758], [0.654, 3.058, 7.939], [5.507, 4.121, 6.626], [6.904, 10.381, 9.794], [9.719, 8.804, 11.446], [7.753, 5.781, 9.034], [6.113, 8.684, 7.9], [1.791, 9.26, 9.793], [5.202, 3.559, 9.739], [7.809, 5.098, 10.519], [4.323, 5.068, 6.011], [10.068, 7.425, 12.224], [5.702, 9.961, 16.291], [4.779, 6.72, 11.408], [5.189, 3.599, 8.134], [0.67, 2.096, 9.244], [5.562, 2.706, 5.754], [4.037, 4.594, 10.23], [8.28, 10.356, 7.484], [5.772, 9.143, 11.936], [6.818, 10.139, 8.167], [4.544, 0.043, 5.364], [4.009, 3.534, 13.774], [3.175, 2.029, 11.15], [2.243, 5.694, 11.819], [9.79, 8.959, 9.825], [5.759, 1.071, 5.918], [3.595, 9.379, 7.515], [4.616, 2.175, 10.414], [6.66, 3.91, 10.333], [9.48, 6.137, 7.137], [3.176, 2.724, 12.649], [8.721, 3.647, 7.488], [3.735, 7.748, 5.506], [10.449, 8.712, 19.105], [0.486, 8.895, 5.881], [9.914, 2.064, 10.278], [7.33, 6.091, 11.698], [1.92, 6.02, 6.685], [4.563, 8.34, 8.319], [8.314, 3.224, 12.175], [1.916, 9.595, 5.436], [9.437, 4.913, 10.641], [0.292, 7.362, 5.311], [4.549, 8.304, 11.384], [9.72, 2.514, 11.839], [8.717, 0.44, 6.012], [3.476, 9.358, 5.886], [0.119, 4.393, 5.729], [10.071, 3.192, 6.723], [2.087, 9.624, 11.328], [9.642, 1.796, 6.011], [0.574, 0.648, 8.511], [3.071, 8.558, 12.084], [1.963, 9.694, 14.355], [4.612, 4.772, 12.852], [8.234, 5.179, 7.625], [8.305, 9.404, 11.822], [5.866, 0.78, 7.514], [6.635, 5.896, 22.193], [6.667, 8.638, 16.618], [4.886, 7.009, 21.902], [6.547, 6.893, 17.812], [6.633, 4.523, 23.665], [5.144, 4.012, 16.397], [1.387, 3.232, 23.293], [8.037, 7.916, 18.838], [3.137, 4.523, 23.664], [10.097, 0.629, 15.835], [8.386, 8.482, 23.289], [1.358, 10.229, 19.487], [1.388, 9.738, 21.706], [5.156, 7.981, 18.858], [8.338, 4.452, 19.595], [0.528, 3.346, 12.268], [3.134, 5.896, 22.19], [3.135, 9.773, 23.665], [10.136, 0.649, 22.189], [10.136, 4.526, 23.666], [3.136, 2.082, 23.719], [6.636, 7.332, 23.718], [9.92, 6.918, 18.207], [1.387, 4.487, 21.709], [9.933, 7.256, 14.542], [9.842, 5.751, 19.931], [6.704, 3.085, 19.817], [5.429, 0.268, 17.731], [3.379, 5.659, 20.04], [8.384, 4.487, 21.71], [8.386, 3.232, 23.292], [3.251, 6.899, 16.436], [10.136, 2.084, 23.717], [3.135, 7.332, 23.715], [4.886, 1.761, 21.902], [10.136, 7.335, 23.717], [6.772, 0.99, 12.366], [9.604, 8.169, 16.514], [9.568, 1.288, 12.91], [8.384, 9.737, 21.705], [4.843, 7.364, 13.93], [8.313, 0.315, 17.88], [8.211, 5.558, 17.804], [3.218, 0.559, 20.08], [8.385, 7.012, 21.901], [1.118, 1.03, 18.062], [6.594, 5.647, 19.914], [6.835, 1.853, 18.263], [1.388, 6.277, 17.997], [8.925, 2.882, 18.438], [10.344, 2.185, 17.133], [6.635, 0.646, 22.192], [4.784, 2.963, 18.128], [10.051, 0.498, 20.148], [10.135, 9.775, 23.658], [1.387, 8.482, 23.289], [4.885, 9.734, 21.708], [1.387, 1.764, 21.902], [8.59, 9.696, 19.606], [4.982, 4.346, 19.641], [4.887, 4.485, 21.707], [6.636, 2.082, 23.718], [6.636, 9.773, 23.664], [4.886, 8.48, 23.291], [2.824, 8.839, 18.991], [8.385, 1.763, 21.901], [3.135, 0.647, 22.193], [3.263, 6.956, 18.504], [1.385, 7.012, 21.9], [4.734, 9.856, 19.527], [10.135, 5.898, 22.193], [4.887, 3.231, 23.291], [1.481, 6.864, 14.565], [0.239, 5.315, 12.087], [6.807, 0.335, 15.43], [4.824, 5.516, 17.96], [7.955, 6.862, 14.57], [1.072, 3.574, 16.602], [7.076, 4.343, 14.038], [9.448, 9.271, 14.223], [4.296, 9.562, 15.712], [8.328, 4.767, 15.626], [8.929, 2.888, 15.256], [3.326, 4.266, 15.104], [10.107, 5.839, 16.228], [5.196, 2.749, 14.551], [1.646, 5.436, 16.086], [7.461, 2.325, 13.742], [9.858, 5.307, 13.847], [6.649, 0.23, 19.98], [6.899, 3.145, 16.712], [3.25, 8.129, 14.761], [8.535, 9.767, 16.072], [6.3, 5.659, 16.057], [6.421, 6.207, 13.451], [0.341, 0.156, 14.034]]}, "structure_after_r2SCAN": {"cell_angstrom": [10.5, 10.5, 29.0], "elements": "O O Si O O O O O O Si Si Si Si O O Si O Si O O O Si Si O O Si O O Si O O O O Si O Si Si O O Si O O O O O O O O Si O O O Si O O O O Si Si Si Si O Si Si O O O O O Si O O Hf O O Hf O Hf Hf O O O Hf Hf O O Hf O Hf O Hf O O O Hf O Hf O O O O O Hf O O O O O O O O O O O O O O O O Hf O O Hf Hf O O O Hf O O Hf Hf O O O Hf O O Hf Hf O Hf Hf Hf O Zr O O O O O O O Zr O O O O Zr Zr O O O Zr Zr O Zr Zr", "tags": "110010010100100011101110111010101001111001101001011001010110000100111010212121212121211122222212111112212222111211112111111211222211222212212122111111111111111111111111", "positions_angstrom": [[0.562, 9.788, 11.931], [4.36, 8.728, 9.846], [0.344, 5.976, 6.208], [9.718, 9.804, 5.396], [2.877, 0.495, 11.503], [4.152, 6.838, 7.895], [7.251, 0.693, 5.281], [2.032, 2.423, 10.047], [0.529, 8.757, 7.515], [6.933, 10.247, 11.412], [0.458, 9.596, 8.887], [3.5, 6.407, 6.468], [3.811, 5.477, 11.518], [6.832, 5.11, 6.758], [0.654, 3.058, 7.939], [5.507, 4.121, 6.626], [6.906, 10.403, 9.783], [9.715, 8.853, 11.426], [7.744, 5.789, 9.027], [6.113, 8.684, 7.9], [1.782, 9.223, 9.789], [5.222, 3.563, 9.731], [7.825, 5.097, 10.509], [4.323, 5.068, 6.011], [10.069, 7.471, 12.189], [5.715, 10.062, 16.166], [4.805, 6.749, 11.37], [5.189, 3.599, 8.134], [0.668, 2.098, 9.236], [5.562, 2.706, 5.754], [4.06, 4.604, 10.206], [8.28, 10.356, 7.484], [5.769, 9.203, 11.924], [6.818, 10.139, 8.167], [4.544, 0.043, 5.364], [4.012, 3.542, 13.717], [3.189, 2.023, 11.108], [2.273, 5.743, 11.787], [9.769, 8.986, 9.808], [5.759, 1.071, 5.918], [3.595, 9.379, 7.515], [4.634, 2.174, 10.389], [6.68, 3.904, 10.318], [9.48, 6.137, 7.137], [3.167, 2.734, 12.597], [8.721, 3.647, 7.488], [3.735, 7.748, 5.506], [10.435, 8.82, 19.01], [0.486, 8.895, 5.881], [9.916, 2.079, 10.273], [7.34, 6.085, 11.688], [1.92, 6.02, 6.685], [4.563, 8.34, 8.319], [8.322, 3.291, 12.177], [1.916, 9.595, 5.436], [9.456, 4.928, 10.598], [0.292, 7.362, 5.311], [4.56, 8.328, 11.378], [9.717, 2.568, 11.823], [8.717, 0.44, 6.012], [3.476, 9.358, 5.886], [0.119, 4.393, 5.729], [10.071, 3.192, 6.723], [2.09, 9.625, 11.306], [9.642, 1.796, 6.011], [0.574, 0.648, 8.511], [3.076, 8.566, 12.076], [1.99, 9.764, 14.266], [4.622, 4.788, 12.812], [8.234, 5.179, 7.625], [8.298, 9.456, 11.816], [5.866, 0.78, 7.514], [6.615, 6.013, 22.081], [6.68, 8.743, 16.496], [4.867, 7.126, 21.79], [6.544, 7.012, 17.717], [6.614, 4.64, 23.553], [5.138, 4.115, 16.312], [1.368, 3.349, 23.181], [8.027, 8.025, 18.744], [3.117, 4.64, 23.552], [10.118, 0.7, 15.768], [8.367, 8.599, 23.177], [1.347, 10.334, 19.38], [1.369, 9.854, 21.594], [5.148, 8.105, 18.733], [8.314, 4.564, 19.498], [0.541, 3.388, 12.228], [3.115, 6.013, 22.078], [3.116, 9.89, 23.553], [10.116, 0.766, 22.077], [10.116, 4.642, 23.554], [3.117, 2.199, 23.608], [6.617, 7.449, 23.606], [9.927, 7.021, 18.126], [1.368, 4.604, 21.597], [9.946, 7.323, 14.48], [9.823, 5.861, 19.836], [6.681, 3.212, 19.721], [5.437, 0.359, 17.608], [3.367, 5.78, 19.93], [8.365, 4.604, 21.598], [8.367, 3.349, 23.181], [3.271, 6.962, 16.336], [10.117, 2.201, 23.605], [3.116, 7.449, 23.604], [4.867, 1.878, 21.79], [10.117, 7.452, 23.605], [6.78, 1.053, 12.325], [9.602, 8.262, 16.438], [9.566, 1.35, 12.9], [8.365, 9.854, 21.593], [4.858, 7.431, 13.858], [8.31, 0.43, 17.78], [8.192, 5.658, 17.708], [3.202, 0.674, 19.968], [8.366, 7.128, 21.789], [1.098, 1.113, 17.948], [6.572, 5.764, 19.817], [6.813, 1.958, 18.185], [1.39, 6.395, 17.91], [8.919, 2.987, 18.373], [10.309, 2.274, 17.053], [6.616, 0.763, 22.08], [4.764, 3.064, 18.028], [10.039, 0.607, 20.041], [10.116, 9.892, 23.547], [1.368, 8.599, 23.177], [4.866, 9.851, 21.596], [1.368, 1.881, 21.79], [8.584, 9.811, 19.498], [4.955, 4.458, 19.541], [4.867, 4.602, 21.595], [6.617, 2.199, 23.606], [6.617, 9.89, 23.552], [4.867, 8.597, 23.179], [2.824, 8.952, 18.878], [8.366, 1.88, 21.789], [3.116, 0.763, 22.081], [3.268, 7.069, 18.388], [1.366, 7.129, 21.788], [4.71, 9.97, 19.412], [10.116, 6.014, 22.081], [4.867, 3.348, 23.179], [1.488, 6.94, 14.502], [0.264, 5.354, 12.042], [6.833, 0.438, 15.315], [4.834, 5.614, 17.865], [7.994, 6.878, 14.496], [1.04, 3.669, 16.549], [7.056, 4.373, 14.034], [9.484, 9.34, 14.158], [4.316, 9.651, 15.58], [8.33, 4.839, 15.59], [8.934, 2.955, 15.241], [3.325, 4.298, 15.028], [10.108, 5.937, 16.173], [5.195, 2.761, 14.49], [1.631, 5.508, 16.012], [7.452, 2.36, 13.736], [9.933, 5.343, 13.818], [6.629, 0.369, 19.874], [6.892, 3.266, 16.642], [3.257, 8.199, 14.659], [8.555, 9.86, 15.973], [6.284, 5.777, 15.95], [6.418, 6.235, 13.434], [0.374, 0.239, 13.981]]}, "run_times": ["melt and quench of 2 cells with the learned potential PET-MAD, 64 runs (168 atoms): 2,068 to 5,684 s each on 4 vCPUs (AMD EPYC, Intel Xeon).", "r²SCAN relaxation, 127 runs (168 atoms): 86 to 1,013 s each on 16 vCPUs (AMD EPYC, Intel Xeon).", "HSE06 single point, 4 runs (168 atoms): 453 to 601 s each on 16 vCPUs (AMD EPYC)."]}